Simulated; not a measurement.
{"formula": "Ru2SbAs3", "space_group": "Pm", "property": "Pockels effect", "method": {"name": "r²SCAN perturbation theory for χ⁽²⁾, the Raman tensors, the Born charges and the vibrations at Γ, in a clamped cell at 0 K and at low optical frequency", "program": "The DFT code, with our own scripts for combining those by Veithen, Gonze and Ghosez's formula", "known_error": "In our tests on three crystals whose gaps in r²SCAN are under 1.5 eV, CdSe's r was 0.9 times the measured one, GaAs's 1.4 times, and CuCl's had the wrong sign."}, "notes": ["r is in Voigt's notation, with x along a, y along b and z normal to both. Symmetry gives the entries that aren't listed, and all change sign in the inverted crystal.", "Each largest value is over all polarisations of the light and directions of the field. The field's sense, which isn't given, is the one that makes r positive, and its parts' signs follow that.", "A field E changes the refractive index n by −n³rE/2.", "The electrons' and the ions' parts are given for the six largest entries only.", "The values leave out spin–orbit coupling."], "caution": "The crystal's structure or ground state is in some doubt; see the notes after the results.", "values": {"largest_r_pm_per_V": 1.35, "largest_n3r_pm_per_V": 127, "largest_n3r_over_the_permittivity_along_the_field_pm_per_V": 4.05, "of_the_largest_r": {"light_polarised": "at θ = 76° from z and φ = 0° from x", "field": "at θ = 76° from z and φ = 0° from x", "electrons_part_pm_per_V": 0.96, "ions_part_pm_per_V": 0.4, "clamped_permittivity_along_the_field": 31.7, "vibrations_that_give_most": [{"frequency_cm-1": 236, "part_pm_per_V": 0.23, "kinetic_energy": "48% on As and 47% on Ru"}, {"frequency_cm-1": 226, "part_pm_per_V": 0.2, "kinetic_energy": "53% on As, 37% on Sb and 10% on Ru"}, {"frequency_cm-1": 218, "part_pm_per_V": -0.13, "kinetic_energy": "72% on As, 17% on Ru and 10% on Sb"}]}, "r_pm_per_V": {"r11": -1.2, "r23": -0.62, "r13": -0.52, "r53": 0.38, "r33": -0.36, "r51": -0.34, "r21": -0.33, "r31": -0.32, "r42": -0.22, "r62": -0.09}, "electrons_parts_pm_per_V": {"r11": -0.88, "r23": -0.35, "r13": -0.3, "r53": 0.24, "r33": -0.16, "r51": -0.27}, "ions_parts_pm_per_V": {"r11": -0.32, "r23": -0.26, "r13": -0.22, "r53": 0.13, "r33": -0.2, "r51": -0.08}, "refractive_indices_for_light_polarised": {"along b": 4.164, "at θ = 85° from z and φ = 0° from x": 4.531, "at θ = 5° from z and φ = 180° from x": 4.979}}, "structure": {"cell": {"a": 5.574, "b": 3.062, "c": 6.343, "beta": 91.31}, "sites": [["Ru", "1a", 0, 0, 0], ["Ru", "1b", 0.4808, 0.5, 0.5174], ["Sb", "1a", 0.8241, 0, 0.3741], ["As", "1a", 0.1773, 0, 0.6515], ["As", "1b", 0.3205, 0.5, 0.1421], ["As", "1b", 0.6666, 0.5, 0.8766]], "relaxed_in": "r²SCAN", "starting_structure": "a calculated one from the Open Quantum Materials Database"}, "ground_state": {"method": "r²SCAN", "program": "dft", "energy_above_hull_meV_per_atom": 41, "magnetic_order": "none"}, "notes_on_the_results": {"notes": ["The electrons' response keeps r²SCAN's own gap, which is about 0.3 eV on its k-mesh, though a mesh can miss the band edges. The cell is clamped, as above its acoustic resonances, so the part that a piezoelectric strain adds is left out.", "The product n³r is largest for about the same light and field as r.", "The ratio of n³r to the clamped permittivity along the field is largest for about the same light and field as n³r. That permittivity is 31.4.", "The remaining notes are on the crystal's structure and ground state.", "In r²SCAN, a gap as narrow as this crystal's is often half the real one, or less."]}, "run_times": {"this_property": ["r²SCAN DFPT Raman tensors and χ⁽²⁾ with their ground state (6 atoms, 128 k-points, 1,530-point k-mesh for the density and further k-points of its own for the field's response): 16 min on 16 vCPUs (Intel Xeon).", "r²SCAN DFPT Γ-point phonons, permittivity and Born charges with their ground state (6 atoms, 336 k-points, further k-points of its own for the field's response): 33 s on 16 vCPUs (AMD EPYC).", "Together these used 4.5 vCPU-hours."]}}